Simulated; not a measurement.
{"formula": "CrFeB", "space_group": "Ima2", "property": "plasma frequency and Fermi velocity", "method": {"name": "r²SCAN", "program": "The DFT code and BoltzTraP2 26.3.1", "known_error": "In our tests on 28 metals, its plasma frequencies missed the measured ones by 13% in the median and were mostly too high, most of all in the magnets Fe and FeSn, at 1.7 and 2.6 times the measured."}, "notes": ["BoltzTraP2 interpolated the bands from 2528 irreducible k-points. The sums over the Fermi surface are at 300 K, without spin–orbit coupling. The plasma frequency is Drude's, unscreened. All electrons are taken to have one mean free path λ, which isn't calculated. Correlations that make electrons heavier are left out.", "These are the figures of the magnetic order that is given, and can change much with that order.", "The remaining notes are on the crystal's structure and ground state.", "r²SCAN puts the magnetic metals Cr, Fe and Co too low in energy beside many of their compounds, so one that has been made can seem unstable, most of all where that element is among its competing phases.", "r²SCAN can give a metal moments that are too large, or that the real one lacks, and can choose the wrong order."], "caution": "The crystal's structure or ground state is in some doubt; see the notes after the results.", "structure": {"cell": {"a": 4.206, "b": 5.119, "c": 5.108}, "sites": [["Cr", "4b", 0.25, 0.161, 0], ["Fe", "4b", 0.25, 0.6678, 0.1823], ["B", "4a", 0, 0, 0.3486]], "relaxed_in": "r²SCAN", "starting_structure": "a calculated one from the Open Quantum Materials Database"}, "values": {"plasma_frequency_eV": 2.16, "rms_fermi_velocity_1e5_m_per_s": 2.13, "resistivity_times_mean_free_path_1e-16_ohm_m2": 23.8, "lowest_plasma_frequency_eV": 1.85, "highest_plasma_frequency_eV": 2.64, "resistivity_times_mean_free_path_along_best_axis_1e-16_ohm_m2": 16.4, "resistivity_times_mean_free_path_along_worst_axis_1e-16_ohm_m2": 30.9}, "ground_state": {"method": "r²SCAN", "program": "dft", "energy_above_hull_meV_per_atom": 114, "magnetic_order": "antiferromagnetic"}, "notes_on_the_results": {"notes": ["The plasma frequency is 2.64 eV along a, 1.91 along b and 1.85 along c, with a root mean square of 2.16. On their own k-mesh, these sums have 0.36 states per eV and atom at the Fermi level.", "The resistivity times λ is 16.4 × 10⁻¹⁶ Ω m² along a, 30.6 along c and 30.9 along b, with a harmonic mean of 23.8.", "The remaining notes are on the crystal's structure and ground state.", "Learned potentials relaxed some other structures of this formula and put them higher, and DFT didn't calculate them, so one may still be lower."]}, "run_times": {"this_property": ["r²SCAN single point with band energies, 7 runs (6 atoms, 1,536 k-points, spin-polarised): from 23 s (bands at 320 k-points) to 38 s (bands at 1,062 k-points) on 16 vCPUs (AMD EPYC), summing to 3.5 min.", "BoltzTraP2, band interpolation and Boltzmann transport, 3 runs (6 atoms, 8 bands): from 5 s (328 irreducible k-points) to 28 s (2,528 irreducible k-points) on 4 vCPUs (Intel Xeon), summing to 41 s.", "Together these used 60 vCPU-minutes."]}}